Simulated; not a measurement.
{"formula": "Ba3Bi2Te2S4", "space_group": "R-3m", "property": "electric field gradients and quadrupole couplings", "method": {"name": "r²SCAN+rVV10", "program": "dft", "known_error": "In our tests on 74 crystals, 83 quadrupole couplings of various elements lay typically 10% from the measured ones, and within 25% four times in five, though small ones can be far off."}, "notes": ["The gradients are for atoms at rest. Vzz is the tensor's principal value of largest size. A coupling is the size of eQVzz/h, for the isotope's tabulated quadrupole moment Q (Stone, IAEA, INDC(NDS)-0833, 2021, and for Bi arXiv:2503.19488). A site's number counts its element's sites in the structure's order. The gradients are calculated with harder PAW data than usual, which can change the gradients at elements other than Bi by about a tenth.", "Spin–orbit coupling is left out, which can move the gradients at and beside Bi and Te. In our tests it moved some heavy elements' by next to nothing, and Bi's in Bi₂Se₃ by over half.", "The remaining notes are on the crystal's structure and ground state.", "The ground state's two gaps alone don't show whether spin–orbit coupling has inverted the bands.", "Without spin–orbit coupling, the gap in r²SCAN+rVV10 of a compound of Pb, Bi or Po can be far wider than the real one, as it is in PbTe and Bi₂Te₃.", "With spin–orbit coupling a gap in r²SCAN+rVV10 is usually too narrow, unless the bands are inverted, so it needn't be nearer the real one than the gap without."], "structure": {"cell": {"a": 4.408, "c": 63.337}, "sites": [["Ba", "3a", 0, 0, 0], ["Ba", "6c", 0, 0, 0.2737], ["Bi", "6c", 0, 0, 0.4491], ["Te", "6c", 0, 0, 0.1907], ["S", "6c", 0, 0, 0.0885], ["S", "6c", 0, 0, 0.3631]], "relaxed_in": "r²SCAN+rVV10", "starting_structure": "a calculated one, made by putting other elements into a structure from the Materials Project or the Crystallography Open Database and relaxing it with the learned potential PET-OMat"}, "values": {"sites": {"Ba1": {"Vzz_1e21_V_per_m2": -2.55, "asymmetry": 0.0, "isotope": "137Ba", "quadrupole_coupling_size_MHz": 14.5, "highest_NQR_line_MHz": 7.27}, "Ba2": {"Vzz_1e21_V_per_m2": -1.74, "asymmetry": 0.0, "isotope": "137Ba", "quadrupole_coupling_size_MHz": 9.93, "highest_NQR_line_MHz": 4.97}, "Bi": {"Vzz_1e21_V_per_m2": -2.0, "asymmetry": 0.0, "Vzz_axis": "along c", "isotope": "209Bi", "quadrupole_coupling_size_MHz": 20.4, "highest_NQR_line_MHz": 3.39}, "Te": {"Vzz_1e21_V_per_m2": -7.45, "asymmetry": 0.0}, "S1": {"Vzz_1e21_V_per_m2": -0.27, "asymmetry": 0.0, "isotope": "33S", "quadrupole_coupling_size_MHz": 0.449, "highest_NQR_line_MHz": 0.225}, "S2": {"Vzz_1e21_V_per_m2": 0.38, "asymmetry": 0.0, "isotope": "33S", "quadrupole_coupling_size_MHz": 0.643, "highest_NQR_line_MHz": 0.322}}}, "ground_state": {"method": "r²SCAN+rVV10", "program": "dft", "energy_above_hull_meV_per_atom": 29, "magnetic_order": "none"}, "notes_on_the_results": {"notes": ["By Löwdin's projections, Bi's p orbital along the axis of Vzz holds 0.81 electrons, and the two across it 0.81 each on average. These counts move charge from anions to cations, so they compare only between sites with like neighbours, and to about 0.03 electron. In our tests an imbalance of under 0.2 electron followed the gradient poorly."]}, "run_times": {"this_property": ["r²SCAN+rVV10 single point with electric field gradients (11 atoms, 169 k-points, 800 eV cutoff): 95 s on 4 vCPUs (AMD EPYC).", "r²SCAN+rVV10 single point (11 atoms, 169 k-points): 26 s on 4 vCPUs (AMD EPYC).", "Together these used 8.1 vCPU-minutes."]}}